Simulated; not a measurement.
{"formula": "TaV2B6", "space_group": "P6/mmm", "property": "surface energy and work function", "of": {"face": "(1 1 -2 1)", "termination": "3 B, with TaV2 at 0.33 Å beneath it as cut"}, "method": {"name": "r²SCAN on a slab", "program": "dft", "known_error": "In our r²SCAN tests, work functions were 0.2 eV too low on average and up to 0.7 (37 faces of 16 crystals), and five elements' mean surface energies within 21% of measurement; compounds' are untested."}, "notes": ["The surface stress is rough: in our test on one face of a metal, it went from 0.8 to 1.9 N/m with the mesh and the thickness.", "The slab is bare and stoichiometric. A learned potential (PET-OMat) chose its cut and starting positions, from which r²SCAN relaxed it. A reconstruction may have been missed, and no other thickness was tried.", "The values leave out spin–orbit coupling."], "values": {"surface_energy_J_per_m2": 1.99, "work_function_eV": 4.59, "tensile_surface_stress_averaged_over_directions_N_per_m": 5.1, "outer_atoms_move_out_from_slab_middle_A": {"B": -0.04}}, "structure": {"cell": {"a": 5.24, "c": 3.133}, "sites": [["Ta", "1a", 0, 0, 0], ["V", "2c", "1/3", "2/3", 0], ["B", "6k", 0.3375, 0, 0.5]], "relaxed_in": "r²SCAN", "starting_structure": "a calculated one from the Alexandria database", "slab": {"atoms": 54, "thickness_A": 12.1, "surface_cell": {"a": 6.11, "b": 6.11, "gamma": 96.0}}}, "ground_state": {"method": "r²SCAN", "program": "dft", "energy_above_hull_meV_per_atom": 37, "magnetic_order": "none"}, "notes_on_the_results": {"notes": ["The cut breaks 32.4 V–B (2.34 Å), 16.2 Ta–B (2.36 Å), 10.8 Ta–V (3.03 Å), 10.8 V–V (3.03 to 3.13 Å), 8.1 B–B (1.70 to 1.77 Å) and 2.7 Ta–Ta (3.13 Å) bonds per nm², for the two new faces together."]}, "run_times": {"this_property": ["The learned potential PET-OMat, first guess at the structure, which DFT may not use (9 atoms): 8 s on 4 vCPUs (AMD EPYC).", "The learned potential PET-OMat, screening and relaxations of candidate slabs, 3 runs (at most 112 atoms): from 37 s (1 face) to 3.8 min (13 faces) on 16 vCPUs, summing to 5.3 min.", "r²SCAN relaxation in a fixed cell, 3 runs (cell with vacuum): from 19 s (36 atoms, 49 k-points, 6 steps) to 59 s (54 atoms, 36 k-points, 5 steps) on 16 vCPUs (Intel Xeon), summing to 1.8 min.", "r²SCAN single point, 3 runs (cell with vacuum): from 14 s (36 atoms, 121 k-points) to 46 s (54 atoms, 81 k-points) on 16 vCPUs (Intel Xeon), summing to 87 s.", "r²SCAN single point, 3 runs (9 atoms): from 14 s (2,541 k-points) to 53 s (2,970 k-points) on 4 vCPUs (Intel Xeon), summing to 1.9 min.", "Together these used 2.4 vCPU-hours.", "These runs were for 3 cuts of its faces together."]}}